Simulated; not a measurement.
{"formula": "InAl3P4", "space_group": "P-43m", "property": "doping limits", "method": {"name": "r²SCAN supercells of the charged native defects, at one k-point, corrected for their size, and set against HSE06's band edges, with the energies of some that come near setting a limit from a larger supercell of 96 atoms", "program": "VASP 6.6.1, with our DFT code for the band edges and the permittivity, and pydefect 0.10.1 for the correction", "known_error": "Where two crystals' limits differed by 0.75 eV or more, the one with the lower value had reached the higher measured carrier density in 26 of 26 p-type pairs, mostly against three oxides, and 36 of 47 n-type ones, and in wide gaps the limits can be too hopeful by 0.7 eV or more."}, "notes": ["The limits are from vacancies of In, Al and P; interstitial In, Al and P; the antisites P on Al, P on In, Al on P, In on P and In on Al. Net charges are in brackets, with any spin. With its electrons paired, each is taken at its usual charges, or, if it has none, at growing charges of both signs, up to one that is too great for it, and beyond 4 only as far as its ions' full charges lead. Unpaired electrons are tried where one of those states has a level for them. A listed state needn't be the defect's stable one anywhere in the gap, and at a high charge may include carriers that the host traps beside it. The supercell has 48 atoms, and its images lie 9.7 Å apart. There, at one mean-value k-point, away from Γ, VASP relaxed 73 defect structures with PBEsol, and then, with r²SCAN, each defect's best at each charge that it held. A relaxation stops, often at its first step in the second functional, once it is predicted to gain under 4 meV more in the first or 8 meV in the second, and that gain is counted. One that runs out of steps may have up to 50 meV left. The size correction (after Kumagai and Oba) uses a static permittivity of 10.2.", "A limit is the Fermi level at which the first of these native defects costs nothing, and says nothing of whether a dopant dissolves or is shallow.", "The remaining notes are on the crystal's structure and ground state.", "The gap in r²SCAN is typically 20 to 30% too narrow, by our tests."], "structure": {"cell": {"a": 5.58}, "sites": [["In", "1a", 0, 0, 0], ["Al", "3c", 0, 0.5, 0.5], ["P", "4e", 0.261, 0.261, 0.261]], "relaxed_in": "r²SCAN", "starting_structure": "an ordered model of a disordered alloy, made by putting other elements into a structure from the Materials Project or the Crystallography Open Database and relaxing it with the learned potential PET-OMat"}, "values": {"host_band_gap_eV": 2.41, "p_type_limit_above_valence_band_eV": -0.01, "n_type_limit_below_conduction_band_eV": -0.44, "growth_for_these_limits": "the best for each doping"}, "ground_state": {"method": "r²SCAN", "program": "our DFT code", "energy_above_hull_meV_per_atom": 12, "magnetic_order": "none"}, "notes_on_the_results": {"notes": ["Aligned by the mean electrostatic potential, HSE06's valence-band top lies 0.30 eV below r²SCAN's, and its conduction-band bottom 0.05 eV above r²SCAN's, whose gap is 2.06 eV with the supercell's settings. The chemical potentials are bounded by the crystal's competing phases, calculated in our DFT code with r²SCAN at 0 K. Any lower form of its own formula is ignored. These energies put the crystal 12 meV per atom above its competing phases of other formulas, which is within the functional's error, so it is taken as level with them, which narrows the chemical potentials' range or fixes them.", "With r²SCAN, VASP also relaxed the defects that come within 0.2 eV of setting a limit in a larger supercell, of 96 atoms whose images lie 13.7 Å apart, and corrected them likewise. That changed their energies by −0.04 eV for interstitial Al (3+), +0.09 eV for P on In (2+), +0.03 eV for P on Al (2+), −0.04 eV for the Al vacancy (3−) and −0.06 eV for the In vacancy (3−). The results include those changes, while the structures and the other defects' energies are the first cell's. The first cell alone gave a p-type limit of −0.01 eV and an n-type limit of −0.45 eV. In our tests, doubling the cell once more moved such defects' pinning levels by 0.03 eV on average, either way, and by 0.16 at most.", "p-type limit: −0.01 eV, counted from the valence-band top into the gap, and so inside the band. Only with the Fermi level there would interstitial Al (3+) and P on In (2+) cost nothing. In a gap this wide, the error in that edge leaves it open whether p-type doping is hindered. This is with chemical potentials, counted from the elements at 0 K, of −0.35 eV for In, −1.08 eV for Al and −0.41 eV for P, in equilibrium with solid AlP from the Materials Project and solid InP from the Materials Project.", "In that growth, with the Fermi level at the valence-band top, the formation energies, in the order in which the donors would pin it, are 0.02 eV for interstitial Al (3+), 0.02 eV for P on In (2+), 0.22 eV for P on Al (2+), 1.46 eV for the P vacancy (3+), 1.50 eV for interstitial In (3+), 2.61 eV for interstitial P (4+, spin 1/2), 1.39 eV for interstitial Al (2+, spin 1/2), 2.12 eV for interstitial P (3+), 1.87 eV for the P vacancy (2+, spin 1/2), 2.11 eV for interstitial P (2+, spin 1/2), 2.33 eV for interstitial In (2+, spin 1/2), 1.19 eV for P on In (+, spin 1/2), 1.41 eV for P on Al (+, spin 1/2), 2.04 eV for interstitial P (+), 2.07 eV for the P vacancy (+) and 3.18 eV for interstitial In (+). Where a defect costs more at a greater charge, by these energies it never takes that charge with the Fermi level in the gap. Interstitial Al (3+) has 4 P at 2.32 Å.", "n-type limit: −0.44 eV, counted from the conduction-band bottom into the gap, and so inside the band. Only with the Fermi level there would the Al vacancy (3−) cost nothing. This is with chemical potentials, counted from the elements at 0 K, of 0.00 eV for In, −0.74 eV for Al and −0.76 eV for P, in equilibrium with elemental In, solid AlP from the Materials Project and solid InP from the Materials Project.", "In that growth, with the Fermi level at the conduction-band bottom, the formation energies, in the order in which the acceptors would pin it, are 1.31 eV for the Al vacancy (3−), 1.54 eV for the In vacancy (3−), 2.74 eV for the P vacancy (3−), 2.07 eV for the Al vacancy (2−, spin 1/2), 2.20 eV for In on P (2−), 2.28 eV for the In vacancy (2−, spin 1/2), 2.67 eV for the P vacancy (2−, spin 1/2), 2.86 eV for Al on P (2−), 5.29 eV for interstitial P (3−), 2.50 eV for In on P (−, spin 1/2), 5.03 eV for interstitial P (2−, spin 1/2), 2.62 eV for the P vacancy (−), 3.18 eV for interstitial P (−) and 3.30 eV for Al on P (−, spin 1/2). Where a defect costs more at a greater charge, by these energies it never takes that charge with the Fermi level in the gap. Around the Al vacancy (3−), its 4 nearest P (at first 2.38 Å away) move about 0.1 Å inwards.", "HSE06 often falls short in a gap this wide. DD-RSH-CAM, a hybrid whose exact exchange follows the crystal's screening in r²SCAN, puts the band edges 2.6 eV apart, by our DFT code and without spin–orbit coupling. With its edges in place of HSE06's, the same defects would give a p-type limit of 0.02 eV and an n-type limit of −0.32 eV. In our tests on four oxides and nitrides, published n-type limits lay within about 0.2 eV of DD-RSH-CAM's, and three p-type ones between the two hybrids'.", "In on Al (2−) and In on Al (−) are left out, since each doesn't hold that charge here, and gives electrons to the conduction band or to distant atoms. Whether a defect holds a charge was tested only in PBEsol or r²SCAN, so a state that is left out might be held with the Fermi level between r²SCAN's band edge and HSE06's. The n-type limit lies beyond r²SCAN's own band edge, so such a state could pin the Fermi level sooner."]}, "run_times": {"this_property": ["Our DFT code, r²SCAN single point (8 atoms, 54 k-points): 6 s on 4 vCPUs (AMD EPYC).", "Our DFT code, HSE06 single point (8 atoms, 54 k-points): 10 s on 16 vCPUs (AMD EPYC).", "Our DFT code, r²SCAN single point with band energies (8 atoms, 108 k-points, bands at 4 k-points): 5 s on 4 vCPUs (AMD EPYC).", "Our DFT code, r²SCAN DFPT Γ-point phonons, permittivity and Born charges with their ground state (8 atoms, 5×5×5 k-mesh, 5×5×5 k-mesh for the density and further k-points of its own for the field's response): 13 s on 16 vCPUs (AMD EPYC).", "pydefect, finite-size charge corrections, 108 runs: 2 to 3 s each on 4 vCPUs, summing to 4.2 min.", "Our DFT code, r²SCAN DFPT permittivity and Born charges with their ground state (8 atoms, 5×5×5 k-mesh, 5×5×5 k-mesh for the density and further k-points of its own for the field's response): 13 s on 4 vCPUs (AMD EPYC).", "Our DFT code, RPA@r²SCAN dielectric matrix at one q-point with its ground state (8 atoms, 4 k-points, 725 empty bands, 150 eV screening cutoff): 9 s on 16 vCPUs (AMD EPYC).", "Our DFT code, DD-RSH-CAM single point (8 atoms, 54 k-points): 12 s on 16 vCPUs (AMD EPYC).", "Its runs, timed or not, include those on the perfect crystal, and any on an element, but not those behind its hull of competing phases."]}}